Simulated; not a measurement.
{"formula": "Ti2MoCu", "space_group": "P4/mmm", "property": "relaxed structure and formation energy", "method": {"name": "r²SCAN", "program": "dft", "known_error": "On alloys and other crystals with few anions or none in our tests, it missed measured formation enthalpies by 0.05 eV per atom and volumes by 1.5% on average. Its competing phases and elements may have used one too. Put on one zero, their energies agreed within 0.13 meV per atom in nine of ten, but about one magnetic run in fifty ended in another state."}, "notes": ["A learned potential took the relaxation's first steps, and DFT finished it. No distortion of lower symmetry was looked for, except any that an order of spins or orbitals brings, so the crystal may be unstable against one.", "The hull is built from a list of measured and predicted phases of these elements, in the same method. Most of those were relaxed by a learned potential and then loosely by DFT, which in a few left the potential's cell as it was.", "In our tests the cohesive energies of 22 transition metals missed by 0.4 eV per atom on average, and a compound carries its elements' errors in proportion.", "The states at the Fermi level are averaged over about 0.1 eV.", "The formation energy is relative to ω-Ti (lower in r²SCAN than its usual form), bcc Mo and fcc Cu.", "Our list of phases has no other structure of this formula, so none was compared."], "values": {"formation_energy_eV_per_atom": -0.129, "energy_above_hull_meV_per_atom": 8, "cohesive_energy_eV_per_atom": 4.85, "band_gap_eV": 0.0, "states_at_fermi_level_per_eV_per_atom": 0.91, "unenhanced_sommerfeld_coefficient_mJ_per_K2_per_mol_of_atoms": 2.16, "density_g_per_cm3": 7.03, "volume_Å3_per_atom": 15.07, "magnetic_order": "none", "dimensions_of_bonding": 3, "is_polar": false, "nearest_neighbours_Å": {"Ti–Mo": 2.68, "Ti–Cu": 2.72}, "neighbours": {"Ti": "4 Mo at 2.68 Å, 4 Cu at 2.72 Å and 6 Ti (1 at 2.92, 1 at 3.05 and 4 at 3.18 Å)", "Mo": "8 Ti at 2.68 Å, 2 Cu at 2.99 Å and 4 Mo at 3.18 Å", "Cu": "8 Ti at 2.72 Å, 2 Mo at 2.99 Å and 4 Cu at 3.18 Å"}, "lowest_mixture_of_other_formulas": [{"formula": "Ti2Cu", "space_group": "I4/mmm", "share_of_atoms": 0.45, "formation_energy_eV_per_atom": -0.117, "structure_is_from": "the Materials Project"}, {"formula": "TiMo2", "space_group": "I4/mmm", "share_of_atoms": 0.3, "formation_energy_eV_per_atom": -0.147, "structure_is_from": "OQMD"}, {"formula": "Ti2MoCu2", "space_group": "I4/mmm", "share_of_atoms": 0.25, "formation_energy_eV_per_atom": -0.159, "structure_is_from": "our own calculations"}], "energy_above_that_mixture_meV_per_atom": 8}, "structure": {"cell": {"a": 3.177, "c": 5.97}, "sites": [["Ti", "2g", 0, 0, 0.2443], ["Mo", "1c", 0.5, 0.5, 0], ["Cu", "1d", 0.5, 0.5, 0.5]], "relaxed_in": "r²SCAN", "before_relaxation": {"source": "a calculated one from the Open Quantum Materials Database", "space_group": "P4/mmm", "cell": {"a": 3.19, "c": 5.958}, "sites": [["Ti", "2g", 0, 0, 0.2432], ["Mo", "1c", 0.5, 0.5, 0], ["Cu", "1d", 0.5, 0.5, 0.5]]}}, "notes_on_the_results": {"notes": ["The relaxed crystal is itself among the listed phases, one from OQMD.", "No lower state came from starting with parallel or opposed spins."]}, "run_times": {"relaxation_and_ground_state": ["The learned potential PET-MAD, first guess at the structure, which DFT may not use (4 atoms): 16 s on 4 vCPUs (AMD EPYC).", "r²SCAN single point, 15 runs: from 3 s (4 atoms, 512 k-points, light settings) to 30 s (8 atoms, 256 k-points, spin-polarised, light settings) on 4 vCPUs, summing to 2.4 min.", "r²SCAN relaxation (4 atoms, 576 k-points, 6 steps): 10 s on 4 vCPUs (Intel Xeon 6975P-C).", "r²SCAN relaxation (4 atoms, 3,468 k-points, 5 steps): 7 s on 16 vCPUs (AMD EPYC).", "r²SCAN single point with band energies (4 atoms, 720 k-points, bands at 325 k-points): 8 s on 4 vCPUs (Intel Xeon 6975P-C).", "Together these used 14 vCPU-minutes."]}}